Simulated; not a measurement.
{"material": "amorphous La₅₉Ti₄₁ oxide", "nominal_atomic_percent": {"La": 21.81, "O": 63.03, "Ti": 15.16}, "how_its_cells_were_made": "The learned potential PET-MAD-S 1.6 cooled 6 melts of about 100 atoms (starting temperature 3800 to 4000 K) at 83 to 87 K/ps, with its pressure corrected to DFT's, to 45% of their starting temperature, and then to 300 K in a few ps. VASP, in r²SCAN+rVV10 without spin, then relaxed each glass's atoms and volume at 0 K. Springs kept the hot anions from pairing. So fast a quench leaves more disorder than a real glass has, and the composition may really crystallise or unmix.", "cell": "Number 5 of 6. One cell's values scatter about the glass's.", "atoms_in_the_cell": {"La": 22, "O": 63, "Ti": 15}, "structure": {"method": "A learned potential's quench, last relaxed in r²SCAN+rVV10 by our DFT code.", "cubic_cell_side_angstrom": 11.276, "positions_angstrom": {"La": [[4.39, 6.73, 0.05], [9.59, 3.49, 8.18], [9.75, 0.24, 7.04], [6.11, 4.52, 2.74], [9.79, 6.39, 3.33], [3.93, 6.87, 5.08], [0.59, 1.31, 1.17], [4.45, 10.18, 3.09], [3.38, 10.62, 10.62], [1.42, 8.78, 1.72], [2.08, 4.61, 2.47], [1.22, 9.37, 5.35], [8.91, 6.49, 9.68], [10.0, 2.83, 4.12], [3.92, 3.55, 7.53], [1.58, 6.7, 8.69], [7.58, 0.86, 1.36], [6.59, 0.92, 8.95], [7.2, 9.13, 5.92], [6.8, 1.5, 5.2], [10.21, 9.86, 10.34], [3.82, 0.05, 6.69]], "O": [[8.87, 4.31, 2.68], [2.66, 8.49, 3.85], [5.32, 5.34, 6.5], [3.6, 8.74, 6.79], [0.18, 2.21, 7.3], [8.63, 8.55, 3.26], [11.27, 5.17, 9.92], [6.35, 6.87, 1.47], [0.93, 2.09, 3.43], [5.57, 8.56, 10.31], [7.51, 11.09, 6.99], [6.58, 9.61, 1.82], [1.05, 10.55, 0.12], [0.41, 2.31, 10.2], [8.54, 7.17, 6.01], [4.84, 10.35, 8.59], [2.08, 5.7, 6.39], [9.67, 2.11, 1.48], [9.51, 4.82, 5.45], [0.56, 6.64, 2.11], [0.06, 4.06, 0.99], [5.86, 3.29, 9.21], [4.02, 5.72, 3.12], [2.09, 5.65, 0.11], [9.33, 8.57, 8.37], [0.61, 8.41, 7.37], [6.99, 3.85, 4.86], [5.09, 1.12, 11.23], [5.51, 10.81, 5.1], [0.06, 7.74, 10.79], [5.35, 1.74, 7.01], [7.72, 5.2, 7.62], [7.33, 3.22, 0.92], [3.67, 2.88, 3.11], [8.59, 4.14, 10.33], [3.57, 8.94, 1.08], [6.16, 7.8, 7.64], [8.66, 0.37, 3.74], [8.48, 8.25, 11.07], [5.66, 1.39, 2.59], [4.22, 6.38, 8.76], [7.54, 10.72, 10.67], [2.52, 2.89, 0.6], [2.26, 4.08, 9.03], [2.85, 2.34, 5.8], [2.82, 1.14, 8.65], [2.98, 8.51, 9.55], [10.72, 6.03, 7.45], [0.22, 11.1, 8.65], [5.07, 4.37, 0.51], [9.63, 10.56, 1.39], [7.31, 6.28, 3.93], [0.12, 10.08, 3.34], [6.54, 5.88, 9.98], [9.54, 5.91, 0.78], [0.4, 4.66, 4.21], [5.64, 8.31, 4.09], [0.0, 7.21, 5.07], [3.09, 0.52, 1.7], [8.85, 1.45, 8.88], [2.72, 11.26, 4.52], [8.96, 2.17, 6.07], [9.89, 9.5, 5.74]], "Ti": [[6.52, 4.12, 10.64], [0.06, 6.09, 0.37], [0.35, 5.6, 5.81], [7.79, 5.33, 5.71], [9.27, 3.86, 0.92], [10.12, 7.95, 6.85], [4.45, 8.55, 8.43], [5.95, 6.06, 8.08], [6.87, 7.85, 2.85], [6.95, 9.13, 0.03], [4.21, 1.89, 1.36], [2.58, 1.78, 4.15], [1.47, 3.91, 10.6], [1.03, 1.43, 8.69], [9.59, 10.18, 3.14]]}}, "density": {"method": "The volume that VASP's r²SCAN+rVV10 gave after the learned potential's quench.", "known_error": "It was 4% from the measured density (root mean square) in 45 oxide glasses and dense films.", "g_per_cm3": 5.54}, "thermal_conductivity": {"method": "Calculated by the harmonic theory of Allen and Feldman, in r²SCAN+rVV10 without spin, by our plane-wave PAW DFT code. That relaxed the cell's atoms again at its volume, to 0.003 eV/Å, and found its force constants by perturbation theory, at 500 eV and Γ. They were interpolated to 4×4×4 wavevectors, with the long-ranged forces of the Born charges. A mode's diffusivity sums its couplings to the others by the heat flux, and we gave that sum's delta function a Gaussian's standard deviation of 0.97 meV, which is four spacings of the lower half of the modes. The modes have Bose–Einstein statistics, and the structure is frozen at every temperature. Anharmonicity, the long free paths of sound waves, any electrons' heat and a film's interfaces are left out.", "known_error": "It usually reads low, and it failed its check on films. For about 55 bulk oxide glasses at room temperature, it gave a median 0.8 of the measured value, and 0.65 to 1.1 for eight in ten. About a quarter of those were measured as diffusivities, which we multiplied by our own heat capacities. For 19 oxide and nitride films the median was 0.8 too, but that range was 0.5 to 1.6, and it predicted the changes between one laboratory's films no better than assuming none. In–Zn and In–Ga–Zn oxides read 0.45 to 0.75, and no oxide of Hf or Zr could be checked. Other temperatures are nearly unchecked, and the cold values can be much lower still, as Si₃N₄'s was at 100 K.", "at_300_k_w_per_m_k": 0.772, "along_x_y_and_z_at_300_k_w_per_m_k": [0.756, 0.759, 0.801], "by_temperature_w_per_m_k": {"100 K": 0.399, "150 K": 0.544, "200 K": 0.648, "250 K": 0.721, "300 K": 0.772, "400 K": 0.835, "500 K": 0.87, "600 K": 0.891}}, "dielectric_response": {"method": "Perturbation theory in r²SCAN+rVV10 by our DFT code, on a shifted 2×2×2 mesh, with the ions' part from the harmonic modes at Γ. One soft mode can dominate that part in a cell.", "known_error": "These weren't themselves checked against measurements. In 356 oxide cells both constants were a median 2% above those of a method in VASP, whose static constant erred by about 25% against measured oxides. That one was 1.6 to 1.8 times too high for five of nine films with much La or Zr, and only 0.4 to 0.6 of the four highest measured constants, those of Nb₂O₅, SrTa₂O₆, LaLuO₃ and a bismuth borate.", "electronic_dielectric_constant": 4.53, "static_dielectric_constant": 24.3, "mean_born_charges_e": {"La": 4.26, "O": -2.53, "Ti": 4.4}}, "run_times": ["r²SCAN+rVV10 relaxation, perturbation theory with a field and Allen–Feldman sums in our DFT code (100 atoms): 600 s on 16 vCPUs (AMD EPYC)."]}